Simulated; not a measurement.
{"material": "amorphous Hf₆₄Ti₂₁Al₁₅ oxide", "family": "amorphous high-κ oxides", "design": {"base": "Hf", "second": "Ti", "second_percent": 21, "third": "Al", "third_percent": 15, "fourth": null, "fourth_percent": 0, "nitrogen": 0}, "nominal_atomic_percent": {"Al": 5.13, "Hf": 21.88, "O": 65.81, "Ti": 7.18}, "method": "One cell of this glass, which learned potentials quenched from the melt and DFT then relaxed. One cell's values scatter about the glass's. Springs kept the hot anions from pairing. So fast a quench leaves more disorder than a real glass has, and the composition may really crystallise or unmix. VASP then calculated the cells in r²SCAN+rVV10 at one k-point, without spin. A cell counts as relaxed if no force is over 0.15 eV/Å. A learned potential proposes how the ions follow a strain or a field, and directions in which it slides are pinned. That can leave one cell's modulus a fifth too high. The moduli are Voigt's averages, an upper bound. Neighbours are counted within 1.32 times the cation's usual distance to its three nearest anions, and their means are over the cations. The mean bond length averages each kind of bond's median. The formation energy is from the elements' crystals and molecules, whose runs had their own cutoff and k-meshes, with no correction. The electrons' responses are plain r²SCAN's. The spectrum is of independent electrons on a finer mesh, with the empty bands raised by HSE06's shift. Tauc's line is fitted where α is 30,000 to 200,000 per cm, and no gap is given where it ends well below the cells' lowest transitions. The index is at 633 nm, from ε∞ in a finite field, with that spectrum's dispersion.", "check_against_measurements": {"summary": "Against measurements on dense films and bulk glasses of oxides and oxynitrides, this method's mean error, and its root-mean-square error in a change, were: density 1% low and 5% (45 cases); Young's modulus 18% low and 21% (29 cases); index 1% high and 3% (34 cases); dielectric constant κ 3% low and 37% (76 cases); Tauc gap 13% low and 23% (31 cases, and 1 with no value). Over amorphous materials of all sorts, they were 1% high and 2% for 50 bond lengths, and 1% high and 13% for 53 coordination numbers. No formation energy or thermal conductivity was compared.", "properties": {"density": {"bar": "met", "least_change_taken_as_resolved": "12%"}, "Young's modulus": {"bar": "missed, with an error in a change of 21% (23% among films), against a bar of 11% and 64% for predicting no change", "least_change_taken_as_resolved": "26%"}, "refractive index": {"bar": "missed, with an error in a change of 4.1% among films, against a bar of 3.5% and 19% for predicting no change", "least_change_taken_as_resolved": "7%"}, "dielectric constant κ": {"bar": "missed, with an error in a change of 37% (45% among films), against a bar of 15% and 90% for predicting no change", "least_change_taken_as_resolved": "57%"}, "Tauc gap": {"bar": "missed, with an error in a change of 23%, against a bar of 9% and 39% for predicting no change", "least_change_taken_as_resolved": "26%"}, "mean bond length": {"bar": "missed, with an error in a change of 2.7% among films, against a bar of 2% and 22% for predicting no change", "least_change_taken_as_resolved": "4%"}, "mean coordination number": {"bar": "missed, with an error in a change of 13% (15% among films), against a bar of 10% and 69% for predicting no change", "least_change_taken_as_resolved": "17%"}}}, "atoms_in_the_cell": {"Al": 4, "Hf": 22, "O": 66, "Ti": 8}, "density_g_per_cm3": 7.67, "youngs_modulus_gpa": 146.011, "mean_coordination": 5.853, "mean_bond_length_angstrom": 2.037, "formation_energy_ev_per_atom": -3.568, "static_dielectric_constant": 20.132, "refractive_index": 2.128, "tauc_gap_ev": 4.115, "bulk_modulus_gpa": 140.086, "shear_modulus_gpa": 55.045, "electronic_dielectric_constant": 4.368, "hse06_gap_between_levels_at_gamma_ev": 3.878, "failures": [], "structure_from_the_learned_potential": {"cubic_cell_side_angstrom": 10.593, "positions_angstrom": {"Al": [[3.719, 5.674, 8.532], [7.324, 6.25, 6.138], [7.98, 7.791, 1.738], [5.006, 2.18, 3.781]], "Hf": [[6.137, 9.309, 4.485], [9.887, 0.652, 4.454], [8.628, 8.764, 6.566], [6.572, 4.321, 2.314], [5.602, 0.059, 7.618], [1.884, 3.301, 4.766], [5.012, 6.922, 1.921], [0.344, 8.355, 3.527], [2.038, 7.238, 0.309], [0.991, 6.018, 6.514], [3.337, 4.199, 1.417], [9.986, 2.955, 1.73], [9.512, 5.44, 3.693], [7.286, 3.278, 5.921], [1.812, 1.678, 10.279], [7.343, 0.633, 2.082], [10.136, 2.371, 7.324], [3.856, 10.086, 1.931], [5.516, 2.236, 10.507], [0.071, 9.825, 0.65], [9.605, 7.259, 9.233], [0.68, 4.557, 9.788]], "O": [[0.16, 3.869, 3.434], [4.552, 7.217, 5.74], [5.412, 0.359, 1.088], [2.649, 3.474, 3.028], [0.015, 5.637, 8.249], [4.084, 1.314, 8.349], [3.694, 0.812, 3.586], [0.892, 0.196, 9.246], [4.93, 2.903, 2.12], [4.181, 3.247, 5.07], [0.903, 8.397, 9.593], [8.604, 4.422, 2.196], [0.502, 3.982, 6.217], [1.247, 8.402, 1.692], [2.658, 5.405, 9.918], [6.763, 9.221, 8.754], [7.433, 9.271, 2.774], [7.171, 2.536, 1.11], [7.146, 10.147, 6.248], [6.442, 7.896, 0.636], [2.379, 0.054, 0.808], [2.991, 6.22, 1.833], [2.545, 1.795, 6.186], [0.043, 7.934, 7.119], [4.332, 9.11, 8.313], [10.5, 0.408, 6.678], [6.485, 0.99, 9.227], [0.177, 1.306, 0.841], [8.995, 1.457, 8.685], [4.492, 9.954, 5.794], [8.487, 3.759, 7.603], [1.111, 1.316, 4.31], [8.914, 1.627, 2.932], [8.929, 2.115, 5.592], [9.662, 9.262, 4.914], [5.867, 1.996, 6.635], [3.758, 4.24, 7.581], [8.172, 5.883, 9.764], [9.265, 9.366, 8.48], [9.166, 8.289, 0.393], [8.541, 0.086, 0.498], [8.333, 5.107, 5.211], [7.267, 7.77, 5.233], [2.164, 9.551, 6.708], [2.652, 6.827, 7.564], [9.518, 3.644, 10.392], [6.181, 0.686, 3.788], [6.271, 3.703, 9.402], [2.544, 5.275, 5.304], [5.126, 6.615, 8.923], [1.06, 2.831, 8.699], [10.254, 10.052, 2.659], [2.083, 9.314, 4.118], [3.564, 2.727, 10.534], [6.062, 5.03, 6.27], [5.211, 5.098, 0.949], [8.22, 7.005, 7.448], [4.94, 5.463, 3.556], [0.299, 6.622, 4.727], [1.325, 3.501, 0.833], [3.96, 8.29, 0.458], [6.58, 3.223, 4.033], [4.746, 8.618, 3.117], [9.424, 7.208, 2.736], [0.264, 6.216, 0.212], [6.973, 6.405, 2.486]], "Ti": [[4.042, 2.571, 7.014], [5.501, 8.168, 9.679], [8.0, 4.18, 9.363], [2.647, 0.147, 5.016], [0.675, 9.661, 7.841], [8.125, 0.08, 9.35], [3.604, 8.348, 6.836], [4.417, 5.342, 5.242]]}}, "structure_relaxed_by_dft": {"cubic_cell_side_angstrom": 10.582, "positions_angstrom": {"Al": [[3.71, 5.664, 8.536], [7.328, 6.235, 6.142], [7.983, 7.802, 1.738], [5.023, 2.209, 3.776]], "Hf": [[6.157, 9.311, 4.478], [9.864, 0.645, 4.453], [8.62, 8.739, 6.565], [6.577, 4.348, 2.303], [5.601, 0.061, 7.587], [1.877, 3.296, 4.752], [5.0, 6.934, 1.895], [0.376, 8.347, 3.522], [2.039, 7.24, 0.281], [0.994, 6.001, 6.52], [3.328, 4.213, 1.407], [9.957, 2.945, 1.733], [9.529, 5.443, 3.69], [7.297, 3.277, 5.903], [1.804, 1.671, 10.274], [7.308, 0.64, 2.093], [10.113, 2.373, 7.33], [3.747, 10.059, 2.04], [5.487, 2.2, 10.544], [0.06, 9.823, 0.658], [9.598, 7.239, 9.222], [0.661, 4.544, 9.8]], "O": [[0.169, 3.858, 3.436], [4.529, 7.199, 5.738], [5.34, 0.367, 1.19], [2.665, 3.473, 3.03], [0.014, 5.609, 8.244], [4.069, 1.305, 8.315], [3.72, 0.87, 3.617], [0.936, 0.186, 9.204], [4.934, 2.934, 2.111], [4.213, 3.266, 5.076], [0.898, 8.393, 9.565], [8.609, 4.441, 2.198], [0.496, 3.968, 6.21], [1.219, 8.364, 1.666], [2.648, 5.383, 9.922], [6.768, 9.171, 8.676], [7.45, 9.272, 2.794], [7.165, 2.532, 1.128], [7.161, 10.145, 6.229], [6.436, 7.932, 0.629], [2.32, 0.047, 0.841], [2.979, 6.227, 1.827], [2.582, 1.783, 6.148], [0.04, 7.904, 7.125], [4.307, 9.121, 8.308], [10.512, 0.424, 6.677], [6.415, 0.899, 9.294], [0.134, 1.311, 0.796], [8.933, 1.429, 8.657], [4.499, 9.934, 5.79], [8.477, 3.755, 7.603], [1.101, 1.303, 4.312], [8.904, 1.621, 2.934], [8.926, 2.119, 5.585], [9.698, 9.244, 4.927], [5.888, 1.99, 6.646], [3.744, 4.239, 7.58], [8.146, 5.878, 9.77], [9.27, 9.357, 8.467], [9.143, 8.293, 0.382], [8.513, 0.088, 0.511], [8.345, 5.106, 5.209], [7.261, 7.755, 5.243], [2.126, 9.469, 6.568], [2.641, 6.815, 7.582], [9.487, 3.637, 10.385], [6.201, 0.712, 3.826], [6.25, 3.645, 9.398], [2.546, 5.259, 5.308], [5.11, 6.618, 8.915], [1.036, 2.824, 8.7], [10.255, 10.042, 2.657], [2.19, 9.385, 3.89], [3.547, 2.717, 10.526], [6.065, 5.023, 6.265], [5.206, 5.114, 0.935], [8.236, 6.973, 7.447], [4.942, 5.47, 3.536], [0.342, 6.627, 4.717], [1.315, 3.489, 0.847], [3.943, 8.278, 0.454], [6.593, 3.244, 4.02], [4.774, 8.608, 3.121], [9.434, 7.222, 2.737], [0.251, 6.219, 0.201], [6.967, 6.424, 2.462]], "Ti": [[4.066, 2.577, 7.009], [5.492, 8.176, 9.66], [7.968, 4.172, 9.365], [2.653, 0.156, 5.006], [0.672, 9.643, 7.82], [8.093, 0.049, 9.357], [3.603, 8.333, 6.825], [4.421, 5.323, 5.223]]}}, "run_times": ["melt and quench on the learned potential PET-MAD-S 1.6 (with VASP's single points, to correct its pressure), 6 runs (97 to 102 atoms): 5,821 to 11,914 s each on 4 vCPUs (AMD EPYC).", "r²SCAN+rVV10 relaxation in VASP, 6 runs (97 to 102 atoms): 461 to 1,060 s each on 16 vCPUs (AMD EPYC, Intel Xeon).", "r²SCAN response to a field in VASP, 4 runs (97 to 102 atoms): 1,407 to 2,417 s each on 16 vCPUs (AMD EPYC, Intel Xeon).", "r²SCAN+rVV10 force constants in VASP, 4 runs (97 to 102 atoms): 495 to 1,879 s each on 16 vCPUs (AMD EPYC, Intel Xeon).", "r²SCAN+rVV10 elastic constants in VASP, 6 runs (97 to 102 atoms): 946 to 1,808 s each on 16 vCPUs (AMD EPYC, Intel Xeon).", "HSE06 levels in VASP, 4 runs (97 to 102 atoms): 224 to 347 s each on 16 vCPUs (AMD EPYC, Intel Xeon).", "r²SCAN optical spectrum in VASP, 4 runs (97 to 102 atoms): 507 to 800 s each on 16 vCPUs (AMD EPYC, Intel Xeon)."]}